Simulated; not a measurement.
{"formula": "Cs2K3H5", "space_group": "C2/m", "property": "Bader charges", "method": {"name": "r²SCAN+rVV10, with Bader's analysis of the density", "program": "our DFT code", "known_error": "In our tests on over 100 crystals, our DFT code's and VASP's mean charges of an element differed by 0.01 e in the median, and by about 0.3 e at most, in perchlorates, where our DFT code's match a calculation with all the electrons."}, "notes": ["A Bader charge is not an oxidation state: in a salt it's usually smaller, and in an alloy it also counts how the atoms share the space.", "Our own script averages the atoms' charges, and gives any maximum of the density on a bond between two like atoms of a non-metal or metalloid to those atoms.", "The remaining notes are on the crystal's structure and ground state.", "The gap in r²SCAN+rVV10 is typically 20 to 30% too narrow, by our tests."], "values": {"mean_charges_e": {"Cs": 0.75, "K": 0.78, "H": -0.77}, "mean_basin_volumes_Å3": {"Cs": 42.3, "K": 24.2, "H": 20.3}}, "structure": {"cell": {"a": 14.603, "b": 4.168, "c": 10.48, "beta": 125.54}, "sites": [["Cs", "4i", 0.1752, 0, 0.769], ["K", "2a", 0, 0, 0], ["K", "4i", 0.3872, 0, 0.6228], ["H", "2d", 0, 0.5, 0.5], ["H", "4i", 0.1947, 0, 0.3139], ["H", "4i", 0.4131, 0, 0.0881]], "relaxed_in": "r²SCAN+rVV10", "starting_structure": "a calculated one from the Alexandria database"}, "ground_state": {"method": "r²SCAN+rVV10", "program": "our DFT code", "energy_above_hull_meV_per_atom": 19, "magnetic_order": "none"}, "run_times": {"this_property": ["Our DFT code, r²SCAN+rVV10 single point with Bader charges (10 atoms, 180 k-points): 7 s on 16 vCPUs (Intel Xeon)."]}}